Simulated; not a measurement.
{"formula": "NaAg2InF8", "space_group": "I422", "property": "band gap", "method": {"name": "HSE06, without phonons or spin–orbit coupling", "program": "dft", "known_error": "We have no test on such magnets, and in our tests on 44 magnetic insulators of 3d metals HSE06 missed the measured gap by 0.7 eV on average."}, "notes": ["Whether the gap is direct is judged in the zone of the magnetic cell, which is twice as large as the crystal's primitive cell and folds its bands.", "HSE06 with spin–orbit coupling isn't set up here for magnets.", "Spin–orbit coupling, which is left out, may change this gap.", "The remaining notes are on the crystal's structure and ground state.", "r²SCAN can choose the wrong magnetic order, or give one to a crystal that really has none."], "values": {"band_gap_eV": 3.15, "gap_type": "direct", "least_direct_gap_eV": 3.15, "band_gap_with_spin_orbit_eV": null, "sizes_of_the_largest_moments_within_atomic_spheres_μB": {"Ag": 0.63}}, "structure": {"cell": {"a": 5.394, "c": 10.651}, "sites": [["Na", "2a", 0, 0, 0], ["Ag", "4d", 0, 0.5, 0.25], ["In", "2b", 0, 0, 0.5], ["F", "16k", 0.1841, 0.2868, 0.6139]], "relaxed_in": "r²SCAN", "starting_structure": "a calculated one, made by putting other elements into a structure from the Materials Project or the Crystallography Open Database and relaxing it with the learned potential PET-OMat"}, "ground_state": {"method": "r²SCAN", "program": "dft", "energy_above_hull_meV_per_atom": 6, "band_gap_eV": 1.38, "magnetic_order": "antiferromagnetic"}, "run_times": {"this_property": ["HSE06 single point with band energies (24 atoms, 32 k-points, bands at 1 k-point, spin-polarised): 73 s on 16 vCPUs (Intel Xeon)."]}}